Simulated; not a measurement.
{"material": "amorphous SiO₂/largely crystalline HfO₂ with an oxide layer of 75% Pb and 25% Ta", "family": "dipole layers between amorphous silica and largely crystalline hafnia", "design": {"dopant": "Pb", "codopant": "Ta", "share": 25}, "added_cations_1e14_per_cm2": {"Pb": 5.44, "Ta": 1.81}, "method": "Learned potentials made this structure. NEP89 quenched the two films, and PET-MAD relaxed them, and then, with every mass set to 25 u, melted the middle of the stack at 5000 K, held it at 3200 K for 4.5 ps, cooled it to 1400 K in 9 ps and then to 100 K, and relaxed it. r²SCAN at 500 eV (PAW, Γ point, dipole correction) then relaxed it for up to 12 steps, towards 0.12 eV/Å. Atoms tagged 0 stayed where the potentials put them, and those tagged 2 moved as one body. The undoped stacks' and crystalline oxides' values were calculated beforehand in the DFT code, with the same PAW files. A threshold shift is the vacuum step of a blank, which is the same stack with a layer of HfO₂, less this stack's.", "check_against_measurements": "This method missed its check: for six elements, differences between mean shifts were 0.32 V off, where 0.25 was allowed and predicting no change gives 0.44. That supports a large change's direction, and not its size. The other quantities are unchecked. No measured shift was compared for Pb.", "limits": "There is no silicon channel, gate metal or fixed charge, and the layer was put at the interface by hand. The potentials have no explicit long-range electrostatics. PET-MAD's energies favour large dipoles more than r²SCAN's do, so it probably exaggerates differences between layers. The slab's free faces can set its gap. The melt's height is fixed by an assumed volume for each oxide, which the added thickness mostly repeats.", "note": "This is one small glass. Its step scatters from glass to glass by 0.6 to 1.2 V, depending on the layer, so only the mean of many is a prediction. A state's shares are as the DFT code divides it among the atoms, and another division would give other shares.", "zero_of_the_shifts": "The blank only adds HfO₂ to HfO₂, which should shift nothing, yet its vacuum step lies 0.26 ± 0.05 V from that of the stack with no layer, for an unknown cause. So the zero of these shifts is unsure by about that much, and those from the blank were mostly more negative than the measured ones.", "threshold_shift_of_all_cells_V": {"mean": -0.718, "standard_error": 0.073, "cells": 128, "mean_from_the_stack_with_no_layer": -0.453}, "r2SCAN": {"vacuum_step_hafnia_less_silica_eV": 0.024, "slab_gap_eV": 3.261, "highest_filled_state_shares": {"O": 0.96, "Si": 0.0, "Hf": 0.04, "Pb": 0.0, "Ta": 0.0}, "lowest_empty_state_shares": {"O": 0.36, "Si": 0.01, "Hf": 0.03, "Pb": 0.58, "Ta": 0.02}, "threshold_shift_V": -1.169, "largest_force_left_eV_per_angstrom": 0.048, "dopants": {"Pb": {"effective_coordination_number": 3.18, "oxygen_bond_angstrom": 2.317, "share_of_its_oxygens_on_Si": 0.46, "share_of_its_oxygens_on_Hf": 0.62}, "Ta": {"effective_coordination_number": 5.15, "oxygen_bond_angstrom": 1.974, "share_of_its_oxygens_on_Si": 0.0, "share_of_its_oxygens_on_Hf": 1.0}}, "Si_O_Si_bridges": 43, "oxygens_on_one_Si": 10, "O_O_bonds": 0}, "structure_from_the_learned_potentials": {"cell_angstrom": [10.5, 10.5, 30.0], "elements": "O O O O O O O O O Si O O Si Si O Si Si Si O O O O O O O Si O O O O O Si O O O O O O O O O O Si Si Si O Si O O O Si O O O Si Si O O Si Si Si O Si O Si Si O O Si O Si Si O Hf O O Hf Hf Hf O O Hf Hf O O O O Hf O O O O Hf Hf Hf Hf Hf O O O O Hf Hf O O O Hf O Hf O O O Hf Hf O O Hf O O Hf O Hf O O O Hf Hf O O O O O O Hf O O O O O O O O O O Pb O Ta Pb O O Pb O O Pb Ta O O O Pb O O O Pb", "tags": "0110111011010100010100100010011100100001110011011111110100010000010011112111221212211112112211111122211222221222112122222212122111112212221211111111111111111111111", "positions_angstrom": [[2.528, 2.356, 7.928], [2.069, 10.26, 9.357], [7.771, 10.308, 10.418], [9.384, 2.866, 5.655], [3.6, 9.234, 13.604], [1.004, 8.596, 13.301], [2.089, 9.679, 18.826], [5.701, 1.542, 8.313], [4.064, 1.294, 13.925], [2.541, 8.69, 9.546], [9.777, 0.232, 5.925], [1.992, 8.159, 10.97], [1.121, 2.605, 8.702], [8.889, 8.28, 18.188], [4.651, 5.591, 5.386], [5.046, 5.304, 8.54], [5.757, 1.38, 6.701], [8.97, 9.34, 9.889], [10.267, 6.33, 7.741], [7.735, 7.563, 17.303], [6.161, 8.542, 8.043], [0.676, 4.146, 8.546], [2.684, 0.425, 11.848], [8.3, 8.687, 6.374], [2.06, 7.514, 8.526], [2.782, 2.344, 6.31], [3.928, 1.833, 10.144], [6.246, 7.569, 5.6], [6.214, 5.723, 7.508], [8.64, 7.756, 9.866], [10.194, 9.466, 11.032], [8.921, 6.512, 10.887], [2.756, 3.814, 5.622], [6.211, 10.37, 6.226], [6.442, 2.007, 10.76], [10.495, 1.789, 7.861], [9.468, 9.701, 8.38], [2.093, 6.323, 6.216], [4.251, 1.66, 6.087], [4.118, 8.983, 9.533], [1.36, 2.076, 10.212], [6.181, 8.139, 10.868], [6.706, 8.83, 6.546], [8.045, 3.649, 6.242], [2.584, 0.972, 10.327], [7.628, 0.958, 12.832], [3.29, 5.213, 6.204], [7.645, 6.211, 11.8], [5.352, 10.453, 11.966], [4.825, 6.569, 9.461], [3.979, 0.109, 12.817], [5.413, 3.982, 9.41], [7.639, 8.536, 13.0], [9.148, 6.925, 19.151], [1.117, 7.121, 7.255], [6.795, 0.607, 11.511], [1.428, 1.684, 5.661], [7.371, 4.934, 5.414], [9.78, 4.975, 8.507], [2.325, 8.419, 14.243], [6.162, 5.963, 5.903], [6.855, 2.518, 6.265], [9.676, 9.382, 6.809], [8.59, 4.231, 7.682], [10.389, 1.69, 6.229], [5.444, 8.069, 9.453], [3.717, 4.89, 7.734], [0.492, 8.458, 6.564], [6.669, 7.46, 12.303], [9.255, 5.203, 10.005], [5.361, 2.386, 9.632], [0.6, 8.282, 11.777], [3.594, 9.106, 24.614], [0.12, 1.554, 15.342], [1.543, 1.75, 18.94], [3.94, 2.442, 20.5], [1.845, 2.705, 24.184], [1.846, 7.954, 24.182], [8.743, 3.41, 20.774], [7.097, 6.665, 24.551], [3.853, 5.189, 20.956], [3.594, 5.29, 23.084], [5.346, 7.954, 24.183], [1.965, 1.536, 16.105], [0.871, 2.526, 13.668], [6.872, 2.441, 20.405], [7.194, 4.898, 20.934], [0.099, 0.041, 23.083], [10.438, 4.664, 20.836], [3.671, 7.699, 20.444], [0.093, 3.856, 24.608], [5.344, 9.421, 22.795], [3.397, 0.984, 19.414], [7.209, 0.788, 19.3], [5.346, 3.772, 20.648], [1.872, 8.7, 20.726], [2.24, 3.19, 17.462], [8.766, 4.339, 18.946], [0.096, 6.666, 24.55], [3.597, 1.416, 24.557], [1.846, 4.17, 22.792], [5.359, 8.951, 20.508], [1.715, 8.072, 17.489], [8.848, 9.425, 22.791], [1.848, 1.443, 22.602], [8.849, 6.696, 22.596], [8.845, 2.703, 24.177], [0.096, 9.108, 24.608], [0.019, 0.362, 18.906], [7.093, 3.854, 24.604], [5.342, 1.442, 22.596], [7.097, 1.415, 24.547], [7.315, 5.93, 18.569], [0.29, 5.445, 18.996], [5.345, 6.693, 22.599], [10.317, 8.951, 17.696], [5.344, 2.704, 24.178], [8.845, 4.173, 22.789], [8.851, 1.445, 22.595], [0.095, 5.29, 23.082], [1.848, 6.692, 22.599], [7.096, 0.038, 23.082], [0.327, 10.009, 20.799], [3.596, 3.857, 24.61], [5.881, 7.269, 19.426], [7.094, 5.29, 23.082], [3.596, 0.039, 23.088], [0.214, 3.865, 17.488], [2.577, 4.188, 15.69], [7.541, 4.746, 16.896], [0.628, 6.472, 17.062], [3.538, 10.086, 20.994], [1.848, 9.418, 22.79], [8.847, 7.956, 24.179], [5.27, 10.376, 19.028], [3.595, 6.665, 24.554], [0.096, 1.415, 24.554], [5.343, 4.171, 22.788], [5.356, 4.873, 18.848], [7.096, 9.106, 24.607], [6.928, 10.127, 20.997], [9.85, 1.286, 17.189], [1.325, 7.189, 19.494], [9.185, 1.66, 19.755], [2.899, 3.273, 13.572], [5.491, 6.876, 13.212], [8.655, 3.214, 17.18], [7.72, 9.99, 14.584], [2.422, 4.867, 18.69], [8.397, 9.701, 18.837], [9.89, 1.398, 12.226], [2.648, 6.848, 14.452], [3.544, 7.174, 17.646], [4.714, 6.18, 15.114], [3.925, 6.168, 19.263], [10.255, 6.903, 11.741], [3.922, 2.07, 17.762], [2.053, 9.06, 15.719], [0.651, 5.366, 15.177], [9.842, 0.186, 14.184], [9.198, 3.038, 15.382], [7.316, 1.97, 17.606], [3.902, 0.417, 16.109]]}, "structure_after_r2SCAN": {"cell_angstrom": [10.5, 10.5, 30.0], "elements": "O O O O O O O O O Si O O Si Si O Si Si Si O O O O O O O Si O O O O O Si O O O O O O O O O O Si Si Si O Si O O O Si O O O Si Si O O Si Si Si O Si O Si Si O O Si O Si Si O Hf O O Hf Hf Hf O O Hf Hf O O O O Hf O O O O Hf Hf Hf Hf Hf O O O O Hf Hf O O O Hf O Hf O O O Hf Hf O O Hf O O Hf O Hf O O O Hf Hf O O O O O O Hf O O O O O O O O O O Pb O Ta Pb O O Pb O O Pb Ta O O O Pb O O O Pb", "tags": "0110111011010100010100100010011100100001110011011111110100010000010011112111221212211112112211111122211222221222112122222212122111112212221211111111111111111111111", "positions_angstrom": [[2.528, 2.356, 7.928], [2.11, 10.275, 9.312], [7.821, 10.358, 10.4], [9.384, 2.866, 5.655], [3.724, 9.381, 13.57], [1.094, 8.75, 13.302], [2.48, 10.051, 18.799], [5.701, 1.542, 8.313], [4.161, 1.485, 13.771], [2.562, 8.702, 9.536], [9.777, 0.232, 5.925], [2.027, 8.195, 10.967], [1.121, 2.605, 8.702], [9.261, 8.688, 18.262], [4.651, 5.591, 5.386], [5.046, 5.304, 8.54], [5.757, 1.38, 6.701], [9.023, 9.381, 9.916], [10.267, 6.33, 7.741], [8.116, 7.98, 17.364], [6.161, 8.542, 8.043], [0.676, 4.146, 8.546], [2.726, 0.445, 11.805], [8.3, 8.687, 6.374], [2.06, 7.514, 8.526], [2.782, 2.344, 6.31], [3.948, 1.874, 10.132], [6.246, 7.569, 5.6], [6.214, 5.723, 7.508], [8.711, 7.795, 9.895], [10.253, 9.543, 11.034], [8.992, 6.562, 10.924], [2.756, 3.814, 5.622], [6.211, 10.37, 6.226], [6.51, 2.059, 10.729], [10.495, 1.789, 7.861], [9.468, 9.701, 8.38], [2.093, 6.323, 6.216], [4.251, 1.66, 6.087], [4.139, 8.975, 9.524], [1.373, 2.073, 10.2], [6.236, 8.141, 10.854], [6.706, 8.83, 6.546], [8.045, 3.649, 6.242], [2.615, 0.988, 10.294], [7.685, 1.031, 12.82], [3.29, 5.213, 6.204], [7.724, 6.263, 11.844], [5.417, 10.513, 11.892], [4.835, 6.567, 9.464], [4.059, 0.234, 12.748], [5.429, 3.992, 9.4], [7.731, 8.64, 12.931], [9.535, 7.335, 19.21], [1.117, 7.121, 7.255], [6.869, 0.664, 11.497], [1.428, 1.684, 5.661], [7.371, 4.934, 5.414], [9.78, 4.975, 8.507], [2.441, 8.619, 14.232], [6.162, 5.963, 5.903], [6.855, 2.518, 6.265], [9.676, 9.382, 6.809], [8.59, 4.231, 7.682], [10.389, 1.69, 6.229], [5.466, 8.065, 9.467], [3.717, 4.89, 7.734], [0.492, 8.458, 6.564], [6.739, 7.522, 12.326], [9.301, 5.254, 10.013], [5.392, 2.399, 9.631], [0.654, 8.376, 11.799], [3.988, 9.585, 24.598], [0.297, 1.851, 15.322], [1.923, 2.127, 18.876], [4.386, 2.836, 20.355], [2.239, 3.185, 24.168], [2.239, 8.434, 24.166], [9.143, 3.837, 20.79], [7.491, 7.144, 24.535], [4.211, 5.601, 20.934], [3.988, 5.77, 23.068], [5.739, 8.433, 24.167], [2.187, 1.894, 15.986], [0.96, 2.8, 13.587], [7.283, 2.877, 20.447], [7.584, 5.36, 20.894], [0.492, 0.52, 23.067], [10.842, 5.082, 20.841], [4.053, 8.13, 20.403], [0.487, 4.335, 24.592], [5.738, 9.9, 22.778], [3.802, 1.354, 19.324], [7.593, 1.213, 19.334], [5.737, 4.19, 20.655], [2.263, 9.107, 20.735], [2.561, 3.547, 17.4], [9.179, 4.746, 18.949], [0.49, 7.146, 24.534], [3.99, 1.895, 24.54], [2.24, 4.649, 22.776], [5.738, 9.373, 20.515], [2.051, 8.428, 17.501], [9.241, 9.904, 22.774], [2.241, 1.922, 22.586], [9.242, 7.175, 22.58], [9.239, 3.183, 24.161], [0.49, 9.587, 24.592], [0.39, 0.758, 18.907], [7.486, 4.333, 24.588], [5.736, 1.921, 22.58], [7.49, 1.894, 24.531], [7.691, 6.338, 18.621], [0.676, 5.828, 18.985], [5.739, 7.172, 22.583], [10.684, 9.341, 17.751], [5.737, 3.184, 24.162], [9.238, 4.652, 22.773], [9.244, 1.924, 22.578], [0.488, 5.769, 23.066], [2.242, 7.171, 22.583], [7.489, 0.517, 23.066], [0.726, 10.429, 20.784], [3.989, 4.336, 24.594], [6.233, 7.675, 19.427], [7.488, 5.769, 23.066], [3.989, 0.518, 23.072], [0.56, 4.23, 17.426], [2.871, 4.497, 15.577], [7.883, 5.155, 16.942], [0.936, 6.843, 17.084], [3.925, 10.518, 20.97], [2.242, 9.898, 22.774], [9.24, 8.436, 24.163], [5.675, 10.777, 19.014], [3.989, 7.144, 24.538], [0.489, 1.894, 24.538], [5.736, 4.65, 22.772], [5.729, 5.277, 18.85], [7.49, 9.585, 24.591], [7.306, 10.554, 21.001], [10.136, 1.637, 17.197], [1.732, 7.554, 19.501], [9.578, 2.092, 19.747], [3.007, 3.51, 13.458], [5.572, 6.981, 13.256], [8.967, 3.608, 17.214], [7.908, 10.058, 14.564], [2.8, 5.218, 18.629], [8.78, 10.118, 18.891], [9.936, 1.652, 12.247], [2.761, 7.064, 14.472], [3.885, 7.521, 17.594], [4.776, 6.317, 15.219], [4.299, 6.571, 19.25], [10.32, 6.983, 11.78], [4.233, 2.387, 17.607], [2.215, 9.345, 15.672], [0.815, 5.658, 15.217], [9.975, 0.462, 14.189], [9.454, 3.394, 15.399], [7.617, 2.396, 17.649], [4.087, 0.721, 15.997]]}, "run_times": ["melt and quench of 2 cells with the learned potential PET-MAD, 64 runs (163 atoms): 2,686 to 6,185 s each on 4 vCPUs (AMD EPYC).", "r²SCAN relaxation, 128 runs (163 atoms): 104 to 767 s each on 16 vCPUs (AMD EPYC, Intel Xeon).", "HSE06 single point, 4 runs (163 atoms): 394 to 766 s each on 16 vCPUs (AMD EPYC, Intel Xeon)."]}